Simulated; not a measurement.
{"formula": "ZnGeN2", "space_group": "P2_1/c", "property": "band gap", "method": {"name": "HSE06, without phonons or spin–orbit coupling, but for the values that name the coupling", "program": "dft", "known_error": "In our tests on 150 semiconductors to which it gave 1 to 4 eV, HSE06 missed the measured gap by 0.3 eV on average, and was up to about 1 eV too narrow in ionic ones."}, "values": {"band_gap_eV": 3.03, "gap_type": "direct", "valence_top_at": "Γ", "conduction_bottom_at": "Γ", "least_direct_gap_eV": 3.03, "band_gap_with_spin_orbit_eV": 3.03}, "measured": ["Measured on ZnGeN2 (orthorhombic, Pna21): band gap 3.3 eV (direct).", "Measured on ZnGeN2 (beta-NaFeO2-type orthorhombic, Pna21): band gap 3.4 eV (powder, UV-vis diffuse reflectance).", "Measured on ZnGeN2 (Pna21): band gap 3.4 eV (photoluminescence)."], "structure": {"cell": {"a": 5.477, "b": 6.381, "c": 5.47, "beta": 91.22}, "sites": [["Zn", "4e", 0.1751, 0.1325, 0.4063], ["Ge", "4e", 0.3327, 0.6373, 0.4156], ["N", "4e", 0.2038, 0.6468, 0.101], ["N", "4e", 0.3206, 0.1218, 0.0766]], "relaxed_in": "r²SCAN", "starting_structure": "a calculated one from the Alexandria database"}, "ground_state": {"method": "r²SCAN", "program": "dft", "energy_above_hull_meV_per_atom": 81, "band_gap_eV": 2.06, "magnetic_order": "none"}, "notes_on_the_results": {"notes": ["Spin–orbit coupling doesn't change the gap in r²SCAN on this structure, and so is taken not to change HSE06's.", "The remaining notes are on the crystal's structure and ground state.", "The crystal lies 81 meV per atom above another structure of this formula, a measured one (COD 1528213) in space group Pna2_1."]}, "run_times": {"this_property": ["HSE06 single point with band energies (16 atoms, 54 k-points, bands at 4 k-points): 52 s on 16 vCPUs (AMD EPYC).", "r²SCAN+SOC single point with band energies (16 atoms, 54 k-points, with a search for the band edges over many further k-points): 13 s on 16 vCPUs (AMD EPYC).", "Together these used 17 vCPU-minutes.", "Of these, the runs added for a study of the band edges with spin–orbit coupling (methods run: r²SCAN+SOC) used 3.5 vCPU-minutes.", "A calculation may also rest on runs that weren't added for it."]}}